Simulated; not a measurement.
{"formula": "Rb2NaRuF6", "space_group": "Fm-3m", "property": "effective masses", "method": {"name": "r²SCAN without spin–orbit coupling or phonons, as the bare bands' conductivity masses, averaged over each edge's carriers at 300 K", "program": "The DFT code and BoltzTraP2 26.3.1"}, "notes": ["The distance to the next band is the least at one k-point, among the states within 0.1 eV of the edge.", "The masses are averaged over magnetic domains.", "The moments are held in their order, which a real crystal may have lost at 300 K. Another order, even of nearly the same energy, can halve or double a heavy mass.", "Values are capped at 50 mₑ. A heavier mass is only rough, and the interpolation's noise can make it far too light.", "The remaining notes are on the crystal's structure and ground state.", "r²SCAN can choose the wrong magnetic order, or give one to a crystal that really has none."], "caution": "Some of these results are doubtful; see the notes after them.", "values": {"electron_mass_mₑ": "over 50", "electron_density_of_states_mass_mₑ": 36, "effective_density_of_conduction_states_at_300_K_per_cm3": 5.5e+21, "distance_to_the_next_conduction_band_of_its_spin_eV": 1.46, "hole_mass_mₑ": 18, "hole_density_of_states_mass_mₑ": 13, "effective_density_of_valence_states_at_300_K_per_cm3": 1.2e+21, "distance_to_the_next_valence_band_of_its_spin_eV": 0.0}, "structure": {"cell": {"a": 8.502}, "sites": [["Rb", "8c", 0.25, 0.25, 0.25], ["Na", "4a", 0, 0, 0], ["Ru", "4b", 0.5, 0.5, 0.5], ["F", "24e", 0.2642, 0, 0]], "relaxed_in": "r²SCAN", "starting_structure": "a calculated one from the Materials Project"}, "ground_state": {"method": "r²SCAN", "program": "dft", "energy_above_hull_meV_per_atom": 0, "magnetic_order": "antiferromagnetic", "kind_of_order_is_decided_in_this_method": false}, "notes_on_the_results": {"notes": ["Electrons: 2400 mₑ in all directions. Their density-of-states mass, with all bands and valleys, is 36.4 mₑ. At the edge's own wavevector, the next band of its spin lies 1.76 eV higher. Among the states within 0.1 eV of the edge, that vertical distance falls to about 1.46 eV.", "The gap of these bands, 0.84 eV, is well under HSE06's, 2.70, so their edges may be other states than the real ones, or have other shapes.", "The magnetic cell is twice as large as the crystal's primitive cell. That folds the bands, so the next band can be the same one, brought from another wavevector.", "The remaining notes are on the crystal's structure and ground state.", "The magnetic order is undecided, since the lowest states are too close to rank with confidence.", "A distortion to a lower symmetry strains the crystal by up to 1.1% and shifts atoms by up to 0.02 Å, which is averaged out in the structure that is given.", "Without a U, the gap in r²SCAN of a compound with moments on an open d shell can be several times too narrow.", "The ground state leaves out spin–orbit coupling, which is strong on Ru, and can change or remove the moments, and with them the order and any gap."], "on_the_method": {"known_error": "We have no test on magnets or on bands as narrow as its electrons' and holes', whose masses depend strongly on the functional, and whose real carriers often hop as small polarons."}}, "run_times": {"this_property": ["r²SCAN single point with band energies, 5 runs (20 atoms, 144 k-points, spin-polarised): from 5 s (bands at 2 k-points) to 86 s (bands at 320 k-points) on 16 vCPUs, summing to 2.6 min.", "BoltzTraP2, band interpolation and Boltzmann transport (20 atoms, 10 bands, 93 irreducible k-points): 3 s on 4 vCPUs (AMD EPYC).", "Together these used 42 vCPU-minutes."]}}